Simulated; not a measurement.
{"formula": "Ca4BiPO", "space_group": "I4mm", "property": "refractive index and optical absorption", "method": {"name": "r²SCAN with spin–orbit coupling, by independent particles, with the shift that would give HSE06's gap without the coupling, and without excitons, local fields or phonons", "program": "dft", "known_error": "In our tests it missed 15 measured gaps of compounds of Tl, Pb or Bi by 0.4 eV on average, mostly too low, and eight refractive indices were 4% too high."}, "notes": ["Each transition is smeared by 0.1 eV, which limits how well an onset is placed.", "The remaining notes are on the crystal's structure and ground state.", "Without spin–orbit coupling, the gap in r²SCAN of a compound of Pb, Bi or Po can be far wider than the real one, as it is in PbTe and Bi₂Te₃.", "With spin–orbit coupling a gap in r²SCAN is usually too narrow, so it needn't be nearer the real one than the gap without."], "caution": "Some of these results are doubtful; see the notes after them.", "structure": {"cell": {"a": 4.585, "c": 16.238}, "sites": [["Ca", "2a", 0, 0, 0], ["Ca", "2a", 0, 0, 0.3528], ["Ca", "4b", 0, 0.5, 0.1549], ["Bi", "2a", 0, 0, 0.8031], ["P", "2a", 0, 0, 0.5308], ["O", "2a", 0, 0, 0.1409]], "relaxed_in": "r²SCAN", "starting_structure": "a calculated one from the Open Quantum Materials Database"}, "values": {"refractive_index_at_long_wavelengths": 2.73, "electronic_permittivity": 7.44, "refractive_index_at_589_nm": 3.16, "refractive_index_at_589_nm_by_polarisation": {"across c": 3.21, "along c": 3.07}, "birefringence_at_long_wavelengths": 0.072, "birefringence_at_589_nm": 0.14, "abbe_number": null, "onset_of_direct_absorption_at_1_per_μm_eV": 1.5, "onset_above_band_gap_eV": 0.17, "onset_of_direct_absorption_at_10_per_μm_eV": 2.55, "direct_absorption_at_589_nm_per_μm": 5.0, "efficiency_of_an_ideal_solar_cell_0.5_μm_thick_by_direct_absorption_percent": 26.3}, "ground_state": {"method": "r²SCAN", "program": "dft", "energy_above_hull_meV_per_atom": 7, "magnetic_order": "none"}, "notes_on_the_results": {"notes": ["Every transition is moved up by 0.33 eV, which without the coupling would make the least direct gap 1.90 eV, as in HSE06. The coupling narrows r²SCAN's least direct gap by 0.44 eV, to 1.14 eV, which the shift makes 1.46 eV. It narrows r²SCAN's band gap by 0.42 eV, and the same change turns the 1.75 eV in HSE06 into 1.32 eV.", "Some polarisation reaches 1 per μm at 1.46 eV, and at 2.26 eV all of them do, a spread of 0.80 eV. By axis, it is first reached at 1.46 eV across c and 2.26 eV along c.", "Up to 8 eV, the mean ε₂, smoothed, has a peak of 12 at 4.0 eV.", "Light of 589 nm lies above the direct gap, so the index there is the real part of a complex one, which we haven't tested and which can change fast with the wavelength. The mean index rises by 0.2280 from 656 to 486 nm, for an Abbe number of 9.5, which doesn't count, since the crystal absorbs at or near those wavelengths.", "Sunlight (AM1.5G) offers 35.4 mA/cm² above the band gap of 1.32 eV, of which a film 500 nm thick on a mirror, with no reflection at its front, absorbs 28.0 by direct transitions. With only the radiative loss of a perfect absorber with that gap, a film's efficiency would be 26.3%.", "Without the coupling, by the same functional and shift, absorption would reach 1 per μm at 1.90 eV, which is 0.15 eV above its band gap of 1.75 eV; the spread between polarisations would be 0.63 eV; at 589 nm the absorption would be 5.0 per μm and the index 3.16; a film's efficiency would be 22.0%."]}, "run_times": {"this_property": ["r²SCAN single point (7 atoms, 75 k-points): 6 s on 4 vCPUs (AMD EPYC).", "HSE06 single point with band energies (7 atoms, 147 k-points, bands at 3 k-points): 48 s on 16 vCPUs (AMD EPYC).", "r²SCAN+SOC single point with band energies (7 atoms, 75 k-points, with a search for the band edges over many further k-points): 15 s on 16 vCPUs (AMD EPYC).", "r²SCAN+SOC single point with independent-particle optics (7 atoms, 147 k-points, 18,375-point k-mesh for the optics, 104 empty bands): 19 min on 32 vCPUs (AMD EPYC).", "r²SCAN single point with independent-particle optics (7 atoms, 147 k-points, 18,375-point k-mesh for the optics, 52 empty bands): 4.2 min on 16 vCPUs (AMD EPYC).", "r²SCAN single point with independent-particle optics (7 atoms, 100 k-points, 52 empty bands): 96 s on 4 vCPUs (AMD EPYC).", "Together these used 12 vCPU-hours."]}}